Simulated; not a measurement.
{"title": "On amorphous GaF₃, one Ga atom takes 1 CH₃ in exchange for the surface's halide", "sort": "ligand exchange", "process": "A model of a step in thermal atomic layer etching. Materials and reagents are varied systematically, so this pair needn't be a known or workable etch.", "surface": "amorphous GaF₃. The reacting atom is one of the top Ga atoms, chosen for its low coordination. It starts with 5 F as neighbours, of which 1 F is terminal.", "notation": "Each energy is that of its equation's right side less the left, so it's negative where energy is released. What isn't in square brackets is a gas.", "series": [{"series": "On fluorides and fluorinated surfaces, a metal atom takes 1 CH₃ in exchange for the surface's halide", "what_changes": "the surface", "here": "amorphous GaF₃"}, {"series": "On surfaces of GaF₃, a metal atom takes 1 CH₃ in exchange for the surface's halide", "what_changes": "the face or the site", "here": "amorphous GaF₃"}, {"series": "On amorphous GaF₃, one Ga atom takes 1 of an anionic ligand in exchange for the surface's halide", "what_changes": "the ligand", "here": "CH₃"}, {"series": "On amorphous GaF₃, one Ga atom takes one CH₃ after another", "what_changes": "their number", "here": 1}], "method": {"slab": "The slab is the lowest of 16 melts that were quenched within about 25 ps by the learned potential PET-MAD with D3(BJ). Both its sides were relaxed in r²SCAN+rVV10 before its lowest atoms were held. For this record DFT relaxed all but the 37 held atoms of the slab's 96 (Ga₂₄F₇₂), in a periodic cell of 11.80 by 11.80 Å at 90° (1.39 nm²) that is 30 Å high.", "dft": "Plane-wave PAW DFT in our DFT code, with a cutoff of 570 eV (around which the plane waves fade out), the Γ point alone, Gaussian smearing of 0.02 eV and a dipole correction. Each gas is one molecule in a box, at the same cutoff. Structures were converged on r²SCAN+rVV10's own forces, to 0.03 eV/Å unless a doubt says otherwise, by our optimiser, in which a learned potential only chooses the next point. Each energy is then a single point with a search for lower electronic states, magnetic ones included. The values in HSE06-D3(BJ), rev-vdW-DF2, RPBE and ωB97M-V are such single points on r²SCAN+rVV10's structures, and not those methods' own minima or saddles. RPBE has no dispersion term, so can put a state that dispersion binds, as it does a large adsorbed molecule, far too high.", "search": "Each changed surface was searched with the potential PET-MAD-S 1.6, learned from r²SCAN without spin, with D3(BJ) added, in 144 to 672 relaxations from random starts, short hot dynamics, ligands placed anew and hops of anions. Only forms in which every ligand is whole and bonded to the reacting atom, and no other metal atom has moved by over 1.6 Å, were counted. Those counts include a deeper search, from new starts and with more moves of anions, for the surface without its Ga atom and 3 F. The vacancy was also searched without the limit on moves. Molecules' shapes and spins were searched with the learned potential OrbMol-v2. DFT relaxed the lowest one or few of each, and its own lowest is given. A lower form may exist."}, "known_errors": ["This sort missed our check against the temperatures at which chlorosilanes and TiCl₄ begin to etch fluoride powders, which tests only an order. Over 17 cases, the energy of an atom's whole removal from one flat face in r²SCAN+rVV10 put 28 of 38 like pairs (74%) in the measured order, where the mark was 75% and chance gives 50%. Those cases rest on seven slabs, and no other ligand or sort of surface was tested.", "A search with twice the effort and another seed led DFT to a form of one of the changed surfaces over 0.1 eV lower in 11 of 46 repeated cases (by up to 1.33 eV). Those repeats were made without any deeper search. On halides, slabs with 1.5 to 2.1 times the atoms changed 12 cases' energies by 0.076 eV on average (2.1% of their mean size), and by at most 0.22. VASP, on the same structures and where it found the same total moments, changed 26 cases' energies by 0.035 eV on average (1.3% of their mean size), and by at most 0.18. A finer k-mesh changed 24 cases' energies by 0.007 eV on average (0.2% of their mean size), and by at most 0.08.", "With two or more ligands on the atom, one search alone can miss a far lower form. ", "Molecules and crystals passed our check of the changes between like cases, against measured or tabulated enthalpies, which include the vibrations that these energies lack. r²SCAN+rVV10's mean errors, with their shares of the enthalpies' mean size, were 0.17 eV (5%) for 19 sublimations of halides, 0.10 eV (9%) for 13 gaseous dimers and adducts, 0.31 eV (33%) for 9 gas reactions that each exchange two to four F for Cl (half of it from InF₃ alone) and 0.33 eV (35%) for 4 reactions that form gaseous acetylacetonates. In the first two groups its values mostly lie above the enthalpies. On r²SCAN+rVV10's structures the four shares were 4, 8, 50 and 52% in HSE06-D3(BJ); 11, 10, 39 and 46% in rev-vdW-DF2; 43, 42, 41 and 53% in RPBE; 4, 5, 35 and 24% in ωB97M-V.", "Energies are electronic ones, extrapolated to no smearing, with no zero-point, thermal or entropy terms and no spin–orbit coupling. They hold for this slab and coverage, and the slab's size wasn't varied for this case.", "These are differences between minima. No barrier was calculated, nor any decomposition of the ligands, and each gas is the one written molecule, though some would condense or form larger ones."], "doubts": ["An amorphous surface has many unlike sites, and this is one site of one small model."], "values": [{"quantity": "energy to take up the last ligand from its acid", "definition": "[the starting surface] + CH₄ → [the surface with 1 CH₃ on its Ga atom and 1 F fewer] + HF", "eV": {"r²SCAN+rVV10": 0.43, "HSE06-D3(BJ)": 0.29, "rev-vdW-DF2": 0.26, "RPBE": 0.31, "ωB97M-V": 0.33}, "agreement": "The 4 methods with dispersion agree on the sign, and span 0.17 eV, or 40% of r²SCAN+rVV10's value. RPBE, without dispersion, has the same sign as r²SCAN+rVV10."}, {"quantity": "energy for the atom to leave with its ligands", "definition": "[the surface with 1 CH₃ on its Ga atom and 1 F fewer] → [the surface without its Ga atom and 3 F] + GaF₂(CH₃)", "eV": {"r²SCAN+rVV10": 3.23, "HSE06-D3(BJ)": 2.95, "rev-vdW-DF2": 2.66, "RPBE": 1.87, "ωB97M-V": 3.14}, "agreement": "The 4 methods with dispersion agree on the sign, and span 0.57 eV, or 18% of r²SCAN+rVV10's value. RPBE, without dispersion, has the same sign as r²SCAN+rVV10."}, {"quantity": "energy for the atom to leave as its plain halide", "definition": "[the starting surface] → [the surface without its Ga atom and 3 F] + GaF₃", "eV": {"r²SCAN+rVV10": 3.1, "HSE06-D3(BJ)": 2.78, "rev-vdW-DF2": 2.46, "RPBE": 1.69, "ωB97M-V": 2.98}, "agreement": "The 4 methods with dispersion agree on the sign, and span 0.64 eV, or 21% of r²SCAN+rVV10's value. RPBE, without dispersion, has the same sign as r²SCAN+rVV10."}, {"quantity": "energy of the whole removal from this site", "definition": "[the starting surface] + CH₄ → [the surface without its Ga atom and 3 F] + GaF₂(CH₃) + HF", "eV": {"r²SCAN+rVV10": 3.66, "HSE06-D3(BJ)": 3.23, "rev-vdW-DF2": 2.92, "RPBE": 2.18, "ωB97M-V": 3.46}, "agreement": "The 4 methods with dispersion agree on the sign, and span 0.74 eV, or 20% of r²SCAN+rVV10's value. RPBE, without dispersion, has the same sign as r²SCAN+rVV10."}, {"quantity": "energy of the vacancy's healing", "definition": "[the surface without its Ga atom and 3 F] → [the surface without its Ga atom and 3 F, with its other metal atoms free to change sites]", "eV": {"HSE06-D3(BJ)": 0.04, "rev-vdW-DF2": -0.03, "RPBE": 0.35}}, {"quantity": "dimerisation energy of the product", "definition": "2 GaF₂(CH₃) → (GaF₂(CH₃))₂", "eV": {"r²SCAN+rVV10": -1.89, "HSE06-D3(BJ)": -1.68, "rev-vdW-DF2": -1.54, "RPBE": -1.17, "ωB97M-V": -1.78}, "agreement": "The 4 methods with dispersion agree on the sign, and span 0.35 eV, or 19% of r²SCAN+rVV10's value. RPBE, without dispersion, has the same sign as r²SCAN+rVV10."}, {"quantity": "energy to take up the last ligand from another reagent", "definition": "[the starting surface] + Al(CH₃)₃ → [the surface with 1 CH₃ on its Ga atom and 1 F fewer] + AlF(CH₃)₂", "eV": {"r²SCAN+rVV10": -1.74, "HSE06-D3(BJ)": -1.75, "rev-vdW-DF2": -1.84, "RPBE": -1.75, "ωB97M-V": -1.79}, "agreement": "The 4 methods with dispersion agree on the sign, and span 0.10 eV, or 6% of r²SCAN+rVV10's value. RPBE, without dispersion, has the same sign as r²SCAN+rVV10."}, {"quantity": "energy of the whole removal from this site by that reagent", "definition": "[the starting surface] + Al(CH₃)₃ → [the surface without its Ga atom and 3 F] + GaF₂(CH₃) + AlF(CH₃)₂", "eV": {"r²SCAN+rVV10": 1.49, "HSE06-D3(BJ)": 1.19, "rev-vdW-DF2": 0.82, "RPBE": 0.12, "ωB97M-V": 1.35}, "agreement": "The 4 methods with dispersion agree on the sign, and span 0.67 eV, or 45% of r²SCAN+rVV10's value. RPBE, without dispersion, has the same sign as r²SCAN+rVV10."}], "notes": ["The energies of leaving and removal are to the vacancy at the atom's own site. Adding the energy of healing gives them once its neighbours have moved."], "states": {"about": "All of these are r²SCAN+rVV10's, unless a key names another method. An atom's number is its place in the cell, and a bonded neighbour is any atom within about 1.3 times the sum of the covalent radii. A slab's gap and edges are those of the whole thin slab at its k-points, surface states and underside included, so they aren't the material's own. Where a molecule has no bound empty level, its LUMO is a state of its box. The dipole is the whole cell's, and is positive where its positive end is on top. Numbers differ from state to state. Positions are those of the reacting atom, its ligands and their bonded neighbours, or of the atoms around a vacancy, with the vacuum along +z.", "each": [{"state": "the starting surface", "formula": "Ga₂₄F₇₂", "bonded_neighbours_Å": {"Ga78": "F61 1.71, F7 1.83, F3 1.85, F26 1.97, F21 2.09"}, "bonds_that_tie_it_to_the_surface_Å": {"Ga78": [1.83, 1.85, 1.97, 2.09]}, "bader_charges_e": {"Ga78": 2.18}, "gap_eV": {"r²SCAN+rVV10": 4.3, "HSE06-D3(BJ)": 5.83}, "band_edges_from_the_vacuum_eV": {"r²SCAN+rVV10": {"highest_filled": -9.67, "lowest_empty": -5.37}, "HSE06-D3(BJ)": {"highest_filled": -10.86, "lowest_empty": -5.03}}, "dipole_e_Å": -0.21, "positions_Å": "F3 10.85 13.20 14.42; F7 8.50 12.63 12.60; F21 9.53 10.95 14.22; F26 8.63 14.87 13.99; F61 8.07 12.76 15.72; Ga78 9.02 12.97 14.32"}, {"state": "the surface with 1 CH₃ on its Ga atom and 1 F fewer", "formula": "Ga₂₄CH₃F₇₁", "other_starts_relaxed_by_dft_lie_higher_by_eV": [0.0, 0.27], "bonded_neighbours_Å": {"Ga77": "F6 1.85, F60 1.88, F25 2.01, F20 2.32, C96 1.91"}, "bonds_that_tie_it_to_the_surface_Å": {"Ga77": [1.85, 1.88, 2.01, 2.32]}, "ligands'_bonds_to_metal_atoms_Å": ["CH₃: C96–Ga77 1.91"], "rise_from_its_starting_place_Å": 0.12, "bader_charges_e": {"Ga77": 1.81, "C96": -0.38, "sum over the ligands": -0.23}, "gap_eV": {"r²SCAN+rVV10": 4.37, "HSE06-D3(BJ)": 5.59}, "band_edges_from_the_vacuum_eV": {"r²SCAN+rVV10": {"highest_filled": -9.05, "lowest_empty": -4.68}, "HSE06-D3(BJ)": {"highest_filled": -9.91, "lowest_empty": -4.33}}, "dipole_e_Å": 0.32, "positions_Å": "F6 8.50 12.67 12.69; F20 9.52 10.82 14.26; F25 8.58 15.00 14.01; F60 10.80 13.20 14.39; Ga77 8.93 13.06 14.44; C96 8.00 12.74 16.07; H97 7.97 13.65 16.67; H98 6.98 12.42 15.84; H99 8.51 11.94 16.61"}, {"state": "CH₄", "formula": "CH₄", "bonded_neighbours_Å": {"H1": "C2 1.09"}, "bader_charges_e": {"H1": -0.01, "C2": 0.02}}, {"state": "HF", "formula": "HF", "bonded_neighbours_Å": {"H1": "F2 0.92"}, "bader_charges_e": {"H1": 0.72, "F2": -0.72}}, {"state": "the surface without its Ga atom and 3 F", "formula": "Ga₂₃F₆₉", "other_starts_relaxed_by_dft_lie_higher_by_eV": [0.23, 0.3, 0.41, 0.44], "bonded_neighbours_Å": {"F7": "Ga89 1.86, Ga78 1.90", "Ga89": "F20 1.72, F7 1.86, F27 1.88, F69 1.89, F19 1.99", "F20": "Ga89 1.72", "Ga85": "F19 1.84, F14 1.89, F2 1.89, F27 1.91, F42 1.91, F36 1.92", "F58": "Ga88 1.86, Ga91 2.01", "Ga88": "F58 1.86, F56 1.89, F51 1.90, F52 1.90, F45 1.91, F43 1.96", "Ga92": "F10 1.86, F34 1.87, F14 1.88, F21 1.88, F68 1.89, F35 1.91", "Ga91": "F3 1.72, F35 1.82, F56 1.90, F9 1.92, F58 2.01"}, "gap_eV": {"r²SCAN+rVV10": 4.92, "HSE06-D3(BJ)": 6.46}, "dipole_e_Å": 0.08, "positions_Å": "F7 -3.28 12.75 12.70; F20 -2.81 10.22 14.37; F58 -3.28 16.38 13.69; Ga85 0.28 12.53 12.82; Ga88 -4.76 16.15 12.58; Ga89 -2.33 11.18 13.03; Ga91 -2.24 17.69 12.59; Ga92 -0.26 15.35 10.89"}, {"state": "GaF₂(CH₃)", "formula": "GaCH₃F₂", "bonded_neighbours_Å": {"Ga1": "F2 1.74, F3 1.74, C4 1.92"}, "bader_charges_e": {"Ga1": 1.73, "F2": -0.73, "F3": -0.73, "C4": -0.39}, "homo_lumo_gap_eV": {"r²SCAN+rVV10": 7.01, "HSE06-D3(BJ)": 7.84}, "positions_Å": "Ga1 7.39 8.11 7.82; F2 6.88 9.74 8.18; F3 6.44 7.47 6.51; C4 8.80 7.17 8.71; H5 9.23 7.79 9.49; H6 8.41 6.25 9.14; H7 9.57 6.90 7.99"}, {"state": "GaF₃", "formula": "GaF₃", "bonded_neighbours_Å": {"Ga1": "F4 1.72, F2 1.72, F3 1.72"}, "bader_charges_e": {"Ga1": 2.07, "F4": -0.69}}, {"state": "the surface without its Ga atom and 3 F, with its other metal atoms free to change sites", "formula": "Ga₂₃F₆₉", "other_starts_relaxed_by_dft_lie_higher_by_eV": [0.0, 0.36, 0.37, 0.51], "bonded_neighbours_Å": {"F3": "Ga85 1.89, Ga89 1.92", "F7": "Ga89 1.87, Ga78 1.89", "Ga89": "F20 1.72, F7 1.87, F36 1.90, F3 1.92, F69 1.92", "F20": "Ga89 1.72", "F58": "Ga88 1.88, Ga91 1.97", "Ga88": "F58 1.88, F51 1.88, F56 1.90, F45 1.91, F52 1.92, F43 1.93", "Ga79": "F36 1.85, F32 1.90, F48 1.90, F33 1.91, F19 1.94, F27 2.00", "Ga92": "F34 1.86, F10 1.87, F21 1.87, F14 1.88, F68 1.88, F35 1.92"}, "gap_eV": {"r²SCAN+rVV10": 4.79, "HSE06-D3(BJ)": 6.33}, "dipole_e_Å": 0.28}, {"state": "(GaF₂(CH₃))₂", "formula": "Ga₂C₂H₆F₄", "other_starts_relaxed_by_dft_lie_higher_by_eV": [0.08], "bonded_neighbours_Å": {"Ga1": "F2 1.74, F3 1.92, F10 1.92, C4 1.92", "Ga8": "F9 1.74, F10 1.92, F3 1.92, C11 1.92"}, "bader_charges_e": {"Ga1": 1.78, "Ga8": 1.78, "F10": -0.76, "C11": -0.39}}, {"state": "Al(CH₃)₃", "formula": "AlC₃H₉", "bonded_neighbours_Å": {"Al1": "C2 1.95, C10 1.95, C6 1.95"}, "bader_charges_e": {"Al1": 2.35, "C10": -0.75}}, {"state": "AlF(CH₃)₂", "formula": "AlC₂H₆F", "bonded_neighbours_Å": {"Al1": "F2 1.66, C3 1.94, C7 1.94"}, "bader_charges_e": {"Al1": 2.41, "F2": -0.89, "C7": -0.77}}]}, "run_times": ["r²SCAN+rVV10 relaxation in our DFT code, with the learned potential PET-MAD choosing the steps, 14 runs (92 to 99 atoms): 38 to 193 s each on 16 vCPUs (AMD EPYC, Intel Xeon).", "r²SCAN+rVV10 single point in our DFT code, with a search for lower electronic states, 14 runs (92 to 99 atoms): 47 to 169 s each on 16 vCPUs (AMD EPYC, Intel Xeon, Intel Xeon 6975P-C, Intel Xeon Platinum 8488C).", "search for low forms with the learned potential PET-MAD and D3(BJ), 6 runs (92 to 99 atoms): 1,371 to 5,409 s each on 16 vCPUs (AMD EPYC).", "rev-vdW-DF2 single point in our DFT code, with a search for lower electronic states, 4 runs (92 to 99 atoms): 33 to 86 s each on 16 vCPUs (AMD EPYC, Intel Xeon).", "RPBE single point in our DFT code, with a search for lower electronic states, 4 runs (92 to 99 atoms): 45 to 85 s each on 16 vCPUs (Intel Xeon, Intel Xeon 6975P-C).", "HSE06-D3(BJ) single point in our DFT code, with a search for lower electronic states, 3 runs (92 to 96 atoms): 14 to 22 s each on one H100.", "ωB97M-V single point in our DFT code, with a search for lower electronic states, 3 runs (92 to 96 atoms): 26 to 29 s each on one H100.", "HSE06-D3(BJ) single point in our DFT code, with a search for lower electronic states (99 atoms): 361 s on 16 vCPUs (AMD EPYC).", "ωB97M-V single point in our DFT code, with a search for lower electronic states (99 atoms): 939 s on 16 vCPUs (AMD EPYC).", "search for a molecule's low forms with the learned potential OrbMol-v2, 7 runs (2 to 13 atoms): 12 to 50 s each on 8 vCPUs (AMD EPYC).", "r²SCAN+rVV10 relaxation of a molecule in our DFT code, with the learned potential OrbMol-v2 choosing the steps, 8 runs (2 to 14 atoms): 12 to 35 s each on 16 vCPUs (AMD EPYC).", "r²SCAN+rVV10 single point of a molecule in our DFT code, with a search for lower electronic states, 6 runs (2 to 13 atoms): 29 to 50 s each on 8 vCPUs (AMD EPYC).", "rev-vdW-DF2 single point of a molecule in our DFT code, with a search for lower electronic states, 6 runs (2 to 13 atoms): 18 to 33 s each on 8 vCPUs (AMD EPYC).", "RPBE single point of a molecule in our DFT code, with a search for lower electronic states, 6 runs (2 to 13 atoms): 9 to 19 s each on 8 vCPUs (AMD EPYC).", "HSE06-D3(BJ) single point of a molecule in our DFT code, with a search for lower electronic states, 6 runs (2 to 13 atoms): 19 to 43 s each on 8 vCPUs (AMD EPYC).", "ωB97M-V single point of a molecule in our DFT code, with a search for lower electronic states, 3 runs (2 to 5 atoms): 61 to 72 s each on 8 vCPUs (AMD EPYC).", "a run of our DFT code that needed more memory, 3 runs (7 to 13 atoms): 31 to 53 s each on 8 vCPUs (AMD EPYC).", "ωB97M-V single point of a molecule in our DFT code, with a search for lower electronic states, 4 runs (7 to 14 atoms): 17 to 19 s each on one H200.", "r²SCAN+rVV10 single point of a molecule in our DFT code, with a search for lower electronic states, 2 runs (14 atoms): 35 to 37 s each on 16 vCPUs (AMD EPYC).", "rev-vdW-DF2 single point of a molecule in our DFT code, with a search for lower electronic states (14 atoms): 22 s on 16 vCPUs (AMD EPYC).", "RPBE single point of a molecule in our DFT code, with a search for lower electronic states (14 atoms): 18 s on 16 vCPUs (AMD EPYC).", "HSE06-D3(BJ) single point of a molecule in our DFT code, with a search for lower electronic states (14 atoms): 11 s on one H100."]}